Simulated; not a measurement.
{"formula": "SrCuSF", "space_group": "P4/nmm", "property": "point defect", "of": {"defect": "F on S's site"}, "method": {"name": "HSE06 supercell at one k-point, with the atoms held where r²SCAN left them after a search in PBEsol, and corrected for its size", "program": "VASP 6.6.1, with our DFT code for the band gap and the permittivities, and pydefect 0.10.1 for the correction", "known_error": "This sort of defect wasn't checked systematically, but donors' levels deeper than 0.1 eV were 0.3 eV from measured ones on average, and anion vacancies' 0.5 eV."}, "notes": ["Charges from +1 to −1 were calculated, in a supercell of 64 atoms whose images lie 11.1 Å apart. There, at one mean-value k-point, away from Γ, VASP relaxed ten defect structures with PBEsol, and then, with r²SCAN, the best at each charge that the defect held. A relaxation stops, often at its first step in the second functional, once it is predicted to gain under 4 meV more in the first or 8 meV in the second, and that gain is counted. One that runs out of steps may have up to 50 meV left. The size correction (after Kumagai and Oba) uses a static permittivity of 10.9 to 13.3 by axis.", "Only the nearest neighbours are listed, so longer bonds may be left out.", "The remaining notes are on the crystal's structure and ground state.", "r²SCAN puts Cu's and Ag's filled d levels too high, so such a compound's gap is typically 0.6 to 1.1 eV too narrow, and can close."], "caution": "Some of these results are doubtful; see the notes after them.", "values": {"host_band_gap_eV": 2.87, "stable_charges": [1, -1], "transition_levels": [{"charges": "+1/-1", "above_valence_band_eV": 1.41, "below_conduction_band_eV": 1.46}]}, "structure": {"origin_choice": 2, "cell": {"a": 3.935, "c": 8.664}, "sites": [["Sr", "2c", 0.25, 0.25, 0.3308], ["Cu", "2a", 0.75, 0.25, 0], ["S", "2c", 0.25, 0.25, 0.8396], ["F", "2b", 0.75, 0.25, 0.5]], "relaxed_in": "r²SCAN", "starting_structure": "a calculated one from the Materials Project"}, "ground_state": {"method": "r²SCAN", "program": "our DFT code", "energy_above_hull_meV_per_atom": 0, "magnetic_order": "none"}, "notes_on_the_results": {"notes": ["VASP then ran HSE06 on three of the defect's structures and on the perfect cell, with the atoms held. Those are the states that were stable in r²SCAN or might become so, and the hybrid hasn't tested any other charge. The valence-band top is the perfect cell's highest level, moved by r²SCAN's step from its k-point to the true top, and the gap of 2.9 eV is HSE06's by our DFT code.", "As the Fermi level rises through the gap, the defect's charge goes from +1 to −1. (+1/−1) lies 1.41 eV above the valence-band top and 1.46 eV below the conduction-band bottom. It takes more than one electron at once (negative U), and there the charge 0 lies 0.15 eV higher.", "Counting from the valence-band top, the study from r²SCAN's energies, in the same gap, has (+1/−1) at 1.39 eV.", "At a charge of +1, it has 4 Sr at 2.75 to 2.78 Å and 4 F at 2.91 Å, where S had 4 Cu at 2.41 Å and 4 Sr at 3.15 Å (of which 4 Cu are now 3.38 Å away), and lies 0.8 Å off the site. At a charge of −1, it has 4 F at 2.63 Å and 5 Sr at 2.63 to 2.97 Å, where S had 4 Cu at 2.41 Å and 4 Sr at 3.15 Å (of which 4 Cu are now 3.30 to 3.35 Å away), and lies 1.4 Å off the site.", "HSE06 often makes so wide a gap too narrow, by a few tenths of an eV or, in the widest, by over 2 eV, so levels may lie further from one edge or both than is given, and one just inside the true gap may be missed."]}, "run_times": {"this_property": ["Our DFT code, r²SCAN single point (8 atoms, 64 k-points): 7 s on 4 vCPUs (AMD EPYC).", "Our DFT code, HSE06 single point (8 atoms, 64 k-points): 14 s on 16 vCPUs (AMD EPYC).", "Our DFT code, r²SCAN single point with band energies (8 atoms, 128 k-points, bands at 4 k-points): 9 s on 4 vCPUs (AMD EPYC).", "Our DFT code, r²SCAN DFPT Γ-point phonons, permittivity and Born charges with their ground state (8 atoms, 100 k-points, further k-points of its own for the field's response): 30 s on 16 vCPUs (AMD EPYC).", "pydefect, finite-size charge corrections, 11 runs: 2 to 3 s each on 4 vCPUs, summing to 23 s.", "Its runs, timed or not, include those on the perfect crystal, and the semilocal search for the defect's structures."]}}